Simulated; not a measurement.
{"material": "RhBi on Si(110)", "family": "metallic compounds on silicon and germanium", "design": {"semiconductor": "Si", "face": "(110)", "contact": "RhBi"}, "name": "RhBi on Si(110)", "semiconductor": "Si", "semiconductor_face": "(110)", "contact": "RhBi", "contact_structure": "relaxed from COD 9008914", "contact_space_group": "P6_3/mmc", "spin": "none, so any magnetic order is left out", "terminating_element": null, "segregated_element": null, "method": "Periodic cells of alternating semiconductor and contact, each with two interfaces and its own orientation of the contact, which takes the strain. The learned potential PET-MAD chose each cell's endings and arrangement. Our DFT code then relaxed all but the semiconductor's middle in r²SCAN (PAW, 480 eV). A barrier joins r²SCAN's Fermi level to the bulk's HSE06 band edges through the electrostatic potential in that middle, with spin–orbit coupling in the valence edge. It and the interface energy are means of the cell's two interfaces. The interface energy is against the bulk semiconductor and the strained contact, whose strain energy is the learned potential's, at the chemical potentials given, which are in the middle of any range that is left free, and against the pure element for any added atoms. That with no reservoir has each cell at the potentials that favour it least, of those that the two crystals allow. A relaxation has settled once its forces are under 0.12 eV/Å and the next step promises under 0.03 eV, or once they are under 0.35 eV/Å and two steps have gained under 0.03 eV.", "check_against_measurements": {"summary": "This method failed its comparison with measurements on such contacts. Against published barriers of 12 compound contacts on Si and Ge, half of them sputtered nitrides and most with one reading, it was 0.30 eV off (root mean square). The difference between two contacts was 0.36 eV off, which is worse than the 0.26 eV of predicting none, and had the right sign in only 7 of 18 pairs that differ by 0.2 eV or more. Three of the nitrides, including the worst miss, had an amorphous layer at the interface, which the calculation lacks, but it fails without them too. SiGe and interface energies are unchecked. So these values are this method's, and aren't known to be a real contact's.", "properties": {}}, "notes": ["every interface is clean and at 0 K; the search lets the outer 3 to 4 Å of each crystal mix, which for a reactive metal can take up most or all of the contact, as that may be only 11 Å thick", "the search is short and can miss the lowest arrangement, and the barriers have no image lowering or band bending", "the k-mesh is shifted to leave out the zone's centre, so states at a band's very edge aren't sampled; a negative barrier means that the Fermi level lies in the band, and its size is rough", "VASP supplied the band edges' small steps from the k-mesh to the true extrema, and the spin–orbit shift"], "caution": "Some of these results are doubtful; see the notes after them.", "electron_barrier_eV": 0.47, "hole_barrier_eV": 0.65, "hse06_band_gap_eV": 1.12, "interface_energy_J_per_m2": -1.04, "interface_energy_with_no_reservoir_J_per_m2": -0.77, "values_are": "means over the cells", "cells_without_a_result": 0, "barrier_standard_error_eV": 0.1, "barrier_standard_error_is": "from the 0.14 eV by which such a contact's cells usually scatter", "chemical_potentials_against_the_elements_eV": {"Si": 0.0, "Rh": -0.19, "Bi": -0.19}, "cells": [{"contact_face": "(10-10)", "contact_strains_percent": [-4.4, -6.9], "area_angstrom2": 41.8, "formula": "Bi12Rh20Si53", "electron_barrier_eV": 0.37, "hole_barrier_eV": 0.75, "interface_energy_J_per_m2": -1.09, "depth_of_the_deepest_atom_whose_bonding_differs_from_the_bulks_angstrom": 4.0, "k_mesh": [4, 4, 1], "largest_force_eV_per_angstrom": 0.066, "relaxation_settled": true, "thickest_mixed_layer_angstrom": 2.8, "contact_atoms": 32, "contact_atoms_over_3.6_angstrom_from_the_semiconductors": 16, "structure_from_the_learned_potential": {"lattice_angstrom": [[3.846, 5.44, 0.0], [-3.846, 5.44, 0.0], [-1.02, 1.164, 38.226]], "species": ["Bi", "Bi", "Bi", "Bi", "Rh", "Rh", "Rh", "Si", "Si", "Rh", "Si", "Si", "Rh", "Si", "Si", "Rh", "Si", "Si", "Si", "Si", "Si", "Si", "Si", "Si", "Si", "Si", "Si", "Si", "Si", "Si", "Si", "Si", "Si", "Si", "Si", "Si", "Si", "Si", "Si", "Si", "Si", "Si", "Si", "Si", "Si", "Si", "Si", "Si", "Si", "Si", "Si", "Si", "Si", "Si", "Si", "Si", "Si", "Rh", "Si", "Rh", "Si", "Si", "Rh", "Si", "Si", "Rh", "Si", "Rh", "Rh", "Bi", "Bi", "Bi", "Bi", "Rh", "Rh", "Rh", "Rh", "Bi", "Bi", "Bi", "Bi", "Rh", "Rh", "Rh", "Rh"], "cartesian_positions_angstrom": [[1.672, 5.708, -16.653], [-2.2, 5.896, -16.567], [-0.179, 8.473, -15.49], [-0.336, 3.051, -15.479], [1.698, 4.331, -14.146], [1.665, 7.011, -14.049], [-2.198, 6.966, -13.92], [-0.246, 5.706, -13.469], [3.573, 5.676, -13.381], [-2.16, 4.281, -13.266], [1.889, 2.93, -12.05], [1.603, 7.863, -11.838], [1.507, 5.479, -11.694], [-0.386, 4.036, -11.555], [-0.015, 9.547, -11.381], [0.014, 1.667, -11.317], [-1.918, 6.93, -9.703], [-0.084, 5.46, -9.71], [2.043, 6.746, -9.599], [-3.695, 5.403, -9.444], [1.905, 2.747, -7.724], [-0.002, 4.121, -7.747], [-1.904, 2.718, -7.706], [0.013, 9.468, -7.584], [-1.92, 6.817, -5.787], [1.932, 6.794, -5.777], [-3.832, 5.452, -5.735], [-0.002, 5.445, -5.787], [0.0, 9.519, -3.846], [0.0, 4.08, -3.846], [1.923, 2.72, -3.846], [-1.923, 2.72, -3.846], [-1.923, 6.8, -1.923], [1.923, 6.8, -1.923], [-3.846, 5.44, -1.923], [0.0, 5.44, -1.923], [0.0, 9.519, 0.0], [0.0, 4.08, 0.0], [-1.923, 8.159, 0.0], [-1.923, 2.72, 0.0], [-1.923, 6.8, 1.923], [1.923, 6.8, 1.923], [-3.846, 5.44, 1.923], [0.0, 5.44, 1.923], [0.0, 9.519, 3.846], [0.0, 4.08, 3.846], [-1.923, 8.159, 3.846], [-1.923, 2.72, 3.846], [-0.024, 9.548, 7.676], [-1.931, 6.741, 5.695], [1.9, 6.813, 5.797], [-3.881, 5.445, 5.746], [0.007, 5.414, 5.822], [0.06, 4.124, 7.81], [-1.844, 8.176, 7.517], [-1.485, 2.349, 7.901], [-2.052, 6.73, 9.277], [1.689, 9.644, 9.214], [3.379, 5.906, 9.189], [1.669, 4.031, 9.689], [0.073, 5.812, 9.758], [1.595, 7.537, 10.309], [-1.602, 5.795, 11.55], [0.7, 2.266, 11.161], [0.619, 9.484, 11.472], [2.92, 5.898, 11.514], [0.638, 4.723, 11.883], [-1.146, 3.146, 12.444], [2.452, 3.233, 12.455], [0.586, 7.038, 13.769], [0.684, 1.498, 13.991], [-1.281, 4.137, 15.046], [2.549, 4.232, 15.046], [0.67, 0.154, 16.386], [0.596, 5.626, 16.273], [0.67, 2.89, 16.537], [0.594, 8.296, 16.434], [-1.282, 6.904, 17.852], [2.552, 6.912, 17.78], [0.64, 4.275, 18.898], [0.634, 9.661, 18.794], [2.654, 5.576, 20.277], [-1.381, 5.565, 20.321], [-1.32, 2.86, 20.173], [2.597, 2.864, 20.233]]}, "structure_relaxed_in_r2scan": {"lattice_angstrom": [[3.846, 5.44, 0.0], [-3.846, 5.44, 0.0], [-1.039, 1.085, 38.255]], "species": ["Bi", "Bi", "Bi", "Bi", "Rh", "Rh", "Rh", "Si", "Si", "Rh", "Si", "Si", "Rh", "Si", "Si", "Rh", "Si", "Si", "Si", "Si", "Si", "Si", "Si", "Si", "Si", "Si", "Si", "Si", "Si", "Si", "Si", "Si", "Si", "Si", "Si", "Si", "Si", "Si", "Si", "Si", "Si", "Si", "Si", "Si", "Si", "Si", "Si", "Si", "Si", "Si", "Si", "Si", "Si", "Si", "Si", "Si", "Si", "Rh", "Si", "Rh", "Si", "Si", "Rh", "Si", "Si", "Rh", "Si", "Rh", "Rh", "Bi", "Bi", "Bi", "Bi", "Rh", "Rh", "Rh", "Rh", "Bi", "Bi", "Bi", "Bi", "Rh", "Rh", "Rh", "Rh"], "cartesian_positions_angstrom": [[1.681, 5.784, -16.668], [-2.198, 6.041, -16.626], [-0.12, 8.542, -15.511], [-0.355, 3.12, -15.413], [1.78, 4.279, -14.045], [1.615, 6.945, -14.089], [-2.16, 6.925, -13.919], [-0.229, 5.633, -13.452], [3.581, 5.722, -13.387], [-2.184, 4.248, -13.226], [1.907, 2.887, -12.03], [1.589, 7.78, -11.851], [1.501, 5.406, -11.575], [-0.418, 3.984, -11.507], [0.0, 9.486, -11.332], [0.05, 1.612, -11.312], [-1.904, 6.936, -9.709], [-0.114, 5.428, -9.69], [2.036, 6.766, -9.604], [-3.709, 5.412, -9.428], [1.895, 2.741, -7.724], [-0.014, 4.114, -7.726], [-1.913, 2.707, -7.704], [0.001, 9.469, -7.582], [-1.925, 6.82, -5.788], [1.922, 6.791, -5.774], [-3.837, 5.451, -5.735], [-0.011, 5.441, -5.78], [0.0, 9.519, -3.846], [0.0, 4.08, -3.846], [1.923, 2.72, -3.846], [-1.923, 2.72, -3.846], [-1.923, 6.8, -1.923], [1.923, 6.8, -1.923], [-3.846, 5.44, -1.923], [0.0, 5.44, -1.923], [0.0, 9.519, 0.0], [0.0, 4.08, 0.0], [-1.923, 8.159, 0.0], [-1.923, 2.72, 0.0], [-1.923, 6.8, 1.923], [1.923, 6.8, 1.923], [-3.846, 5.44, 1.923], [0.0, 5.44, 1.923], [0.0, 9.519, 3.846], [0.0, 4.08, 3.846], [-1.923, 8.159, 3.846], [-1.923, 2.72, 3.846], [0.03, 9.564, 7.681], [-1.914, 6.752, 5.711], [1.915, 6.81, 5.774], [-3.858, 5.44, 5.742], [0.023, 5.418, 5.807], [0.109, 4.132, 7.781], [-1.792, 8.194, 7.523], [-1.442, 2.351, 7.858], [-2.103, 6.747, 9.285], [1.786, 9.617, 9.187], [3.357, 5.944, 9.122], [1.672, 3.998, 9.713], [0.055, 5.765, 9.749], [1.527, 7.52, 10.256], [-1.691, 5.827, 11.473], [0.651, 2.361, 11.164], [0.56, 9.5, 11.426], [2.94, 5.976, 11.42], [0.541, 4.765, 11.992], [-1.287, 3.143, 12.411], [2.423, 3.312, 12.445], [0.504, 6.971, 13.734], [0.717, 1.468, 13.92], [-1.285, 3.977, 15.107], [2.537, 4.281, 15.054], [0.75, 0.172, 16.277], [0.523, 5.658, 16.164], [0.741, 2.901, 16.631], [0.493, 8.316, 16.547], [-1.286, 6.835, 17.934], [2.536, 6.858, 17.724], [0.632, 4.288, 18.953], [0.621, 9.732, 18.795], [2.656, 5.568, 20.372], [-1.404, 5.535, 20.463], [-1.366, 2.84, 20.075], [2.617, 2.858, 20.211]]}}, {"contact_face": "(10-10)", "contact_strains_percent": [-4.4, -6.9], "area_angstrom2": 62.8, "formula": "Bi18Rh28Si89", "electron_barrier_eV": 0.56, "hole_barrier_eV": 0.56, "interface_energy_J_per_m2": -0.99, "k_mesh": [4, 4, 1], "largest_force_eV_per_angstrom": 0.087, "relaxation_settled": true, "thickest_mixed_layer_angstrom": 3.0, "contact_atoms": 46, "contact_atoms_over_3.6_angstrom_from_the_semiconductors": 21, "structure_from_the_learned_potential": {"lattice_angstrom": [[3.846, 5.44, 0.0], [-7.693, 5.44, 0.0], [-1.764, -1.404, 41.857]], "species": ["Bi", "Bi", "Bi", "Bi", "Bi", "Bi", "Rh", "Si", "Si", "Si", "Rh", "Rh", "Si", "Rh", "Si", "Rh", "Rh", "Si", "Si", "Si", "Si", "Rh", "Rh", "Si", "Si", "Si", "Si", "Si", "Si", "Si", "Si", "Si", "Si", "Si", "Si", "Si", "Si", "Si", "Si", "Si", "Si", "Si", "Si", "Si", "Si", "Si", "Si", "Si", "Si", "Si", "Si", "Si", "Si", "Si", "Si", "Si", "Si", "Si", "Si", "Si", "Si", "Si", "Si", "Si", "Si", "Si", "Si", "Si", "Si", "Si", "Si", "Si", "Si", "Si", "Si", "Si", "Si", "Si", "Si", "Si", "Si", "Si", "Si", "Si", "Si", "Si", "Si", "Si", "Si", "Si", "Si", "Si", "Si", "Si", "Si", "Si", "Si", "Rh", "Rh", "Rh", "Rh", "Si", "Rh", "Si", "Si", "Si", "Si", "Si", "Rh", "Rh", "Rh", "Bi", "Bi", "Bi", "Bi", "Bi", "Bi", "Rh", "Rh", "Rh", "Rh", "Rh", "Rh", "Bi", "Bi", "Bi", "Bi", "Bi", "Bi", "Rh", "Rh", "Rh", "Rh", "Rh", "Rh"], "cartesian_positions_angstrom": [[0.172, 2.233, -17.451], [-2.147, 9.448, -17.521], [-0.479, 5.943, -17.402], [-2.962, 3.971, -16.587], [2.549, 4.562, -16.378], [-4.309, 6.908, -16.442], [0.373, 5.12, -14.783], [0.28, 2.707, -14.57], [0.808, 7.308, -14.179], [-3.034, 9.948, -14.1], [-5.795, 6.524, -13.938], [-1.962, 3.874, -14.038], [-3.662, 5.563, -13.549], [-0.954, 0.922, -13.374], [-1.336, 6.32, -13.483], [-4.67, 3.498, -13.242], [-3.326, 7.845, -13.038], [1.155, 4.686, -12.581], [-5.562, 7.849, -11.997], [-4.212, 9.86, -11.891], [-1.042, 2.531, -11.627], [0.603, 7.033, -11.623], [-0.959, 4.833, -11.607], [-3.219, 3.984, -11.405], [-1.718, 7.608, -11.379], [-5.777, 6.79, -9.821], [-3.83, 10.812, -9.726], [-3.89, 5.376, -9.597], [-1.843, 1.36, -9.595], [-0.058, 5.529, -9.584], [-2.018, 6.755, -9.278], [-5.757, 8.116, -7.808], [-3.867, 9.528, -7.732], [-1.893, 2.753, -7.71], [0.053, 4.074, -7.724], [-3.853, 4.066, -7.66], [-1.954, 8.226, -7.524], [-1.915, 6.769, -5.714], [-5.773, 6.807, -5.813], [-1.918, 1.383, -5.781], [-3.851, 5.444, -5.755], [-0.016, 0.01, -5.789], [0.028, 5.429, -5.784], [-3.846, 4.08, -3.846], [-3.846, 9.519, -3.846], [0.0, 4.08, -3.846], [-1.923, 8.159, -3.846], [1.923, 2.72, -3.846], [-1.923, 2.72, -3.846], [-1.923, 6.8, -1.923], [-5.77, 6.8, -1.923], [-1.923, 1.36, -1.923], [-3.846, 5.44, -1.923], [0.0, 0.0, -1.923], [0.0, 5.44, -1.923], [-3.846, 4.08, 0.0], [-3.846, 9.519, 0.0], [0.0, 4.08, 0.0], [-1.923, 8.159, 0.0], [1.923, 2.72, 0.0], [-1.923, 2.72, 0.0], [-1.923, 6.8, 1.923], [-5.77, 6.8, 1.923], [-1.923, 1.36, 1.923], [-3.846, 5.44, 1.923], [0.0, 0.0, 1.923], [0.0, 5.44, 1.923], [-3.846, 4.08, 3.846], [-3.846, 9.519, 3.846], [0.0, 4.08, 3.846], [-1.923, 8.159, 3.846], [1.923, 2.72, 3.846], [-1.923, 2.72, 3.846], [-1.933, 6.787, 5.776], [-5.783, 6.802, 5.786], [-1.908, 1.36, 5.75], [-3.868, 5.444, 5.75], [-0.002, -0.021, 5.794], [0.013, 5.45, 5.768], [-1.904, 2.796, 7.608], [-3.888, 4.042, 7.63], [0.039, 4.099, 7.698], [-3.862, 9.492, 7.739], [-1.955, 8.126, 7.723], [-5.777, 8.121, 7.753], [-1.878, 1.463, 9.489], [-3.877, 5.348, 9.552], [0.078, 5.514, 9.581], [-1.974, 6.702, 9.614], [3.806, 5.434, 9.648], [-5.782, 6.753, 9.706], [-3.707, 4.116, 11.538], [-2.138, 2.403, 11.627], [-5.843, 8.043, 11.711], [0.625, 4.716, 11.734], [-2.23, 7.487, 11.817], [-4.183, 9.985, 11.839], [-5.741, 4.222, 12.716], [-1.473, 4.531, 12.792], [-0.26, 7.346, 12.993], [2.205, 6.056, 13.088], [-0.231, 2.553, 13.08], [-4.046, 8.006, 13.3], [-3.632, 5.68, 13.317], [-3.563, 10.585, 14.24], [0.174, 5.367, 14.327], [1.572, 2.267, 14.452], [-1.301, 8.638, 14.7], [-1.999, 6.405, 15.009], [-5.192, 5.643, 15.118], [2.15, 4.334, 15.316], [-3.899, 7.932, 16.633], [-2.649, 4.213, 16.633], [-1.424, 1.224, 16.805], [0.812, 3.662, 17.723], [-0.824, 7.054, 17.67], [-5.866, 5.349, 17.786], [-5.128, 7.566, 19.197], [1.18, 5.955, 19.169], [-3.895, 3.93, 19.088], [-2.634, 8.505, 19.101], [-0.041, 1.395, 19.145], [-1.282, 4.772, 19.08], [-3.177, 6.172, 20.517], [-4.582, 9.955, 20.478], [-1.956, 2.668, 20.619], [-1.456, 9.008, 21.516], [-6.288, 7.147, 21.616], [-0.023, 5.378, 21.63], [1.852, 4.002, 23.026], [0.555, 7.882, 22.996], [-4.44, 5.611, 23.06], [-3.351, 10.451, 22.954], [-0.599, 2.928, 22.988], [-1.942, 6.745, 22.941]]}, "structure_relaxed_in_r2scan": {"lattice_angstrom": [[3.846, 5.44, 0.0], [-7.693, 5.44, 0.0], [-1.728, -1.39, 41.848]], "species": ["Bi", "Bi", "Bi", "Bi", "Bi", "Bi", "Rh", "Si", "Si", "Si", "Rh", "Rh", "Si", "Rh", "Si", "Rh", "Rh", "Si", "Si", "Si", "Si", "Rh", "Rh", "Si", "Si", "Si", "Si", "Si", "Si", "Si", "Si", "Si", "Si", "Si", "Si", "Si", "Si", "Si", "Si", "Si", "Si", "Si", "Si", "Si", "Si", "Si", "Si", "Si", "Si", "Si", "Si", "Si", "Si", "Si", "Si", "Si", "Si", "Si", "Si", "Si", "Si", "Si", "Si", "Si", "Si", "Si", "Si", "Si", "Si", "Si", "Si", "Si", "Si", "Si", "Si", "Si", "Si", "Si", "Si", "Si", "Si", "Si", "Si", "Si", "Si", "Si", "Si", "Si", "Si", "Si", "Si", "Si", "Si", "Si", "Si", "Si", "Si", "Rh", "Rh", "Rh", "Rh", "Si", "Rh", "Si", "Si", "Si", "Si", "Si", "Rh", "Rh", "Rh", "Bi", "Bi", "Bi", "Bi", "Bi", "Bi", "Rh", "Rh", "Rh", "Rh", "Rh", "Rh", "Bi", "Bi", "Bi", "Bi", "Bi", "Bi", "Rh", "Rh", "Rh", "Rh", "Rh", "Rh"], "cartesian_positions_angstrom": [[0.159, 2.156, -17.448], [-2.162, 9.403, -17.453], [-0.554, 5.914, -17.374], [-2.935, 3.807, -16.553], [2.498, 4.554, -16.306], [-4.252, 6.826, -16.457], [0.215, 5.057, -14.79], [0.264, 2.676, -14.59], [0.912, 7.1, -14.043], [-3.039, 9.903, -14.047], [-5.808, 6.505, -13.902], [-1.998, 3.692, -14.001], [-3.699, 5.471, -13.771], [-0.786, 0.958, -13.16], [-1.462, 6.333, -13.645], [-4.673, 3.394, -13.241], [-3.37, 7.79, -13.046], [1.23, 4.796, -12.634], [-5.601, 7.797, -11.978], [-4.208, 9.791, -11.839], [-0.971, 2.619, -11.463], [0.676, 7.063, -11.575], [-0.933, 4.911, -11.76], [-3.196, 4.016, -11.456], [-1.68, 7.456, -11.428], [-5.786, 6.762, -9.792], [-3.826, 10.77, -9.678], [-3.884, 5.369, -9.61], [-1.797, 1.37, -9.566], [-0.116, 5.546, -9.664], [-2.058, 6.783, -9.274], [-5.777, 8.116, -7.798], [-3.88, 9.516, -7.689], [-1.887, 2.757, -7.686], [0.046, 4.114, -7.761], [-3.857, 4.056, -7.667], [-1.966, 8.227, -7.509], [-1.915, 6.764, -5.711], [-5.777, 6.807, -5.81], [-1.916, 1.389, -5.769], [-3.855, 5.439, -5.766], [-0.02, 0.012, -5.778], [0.031, 5.432, -5.794], [-3.846, 4.08, -3.846], [-3.846, 9.519, -3.846], [0.0, 4.08, -3.846], [-1.923, 8.159, -3.846], [1.923, 2.72, -3.846], [-1.923, 2.72, -3.846], [-1.923, 6.8, -1.923], [-5.77, 6.8, -1.923], [-1.923, 1.36, -1.923], [-3.846, 5.44, -1.923], [0.0, 0.0, -1.923], [0.0, 5.44, -1.923], [-3.846, 4.08, 0.0], [-3.846, 9.519, 0.0], [0.0, 4.08, 0.0], [-1.923, 8.159, 0.0], [1.923, 2.72, 0.0], [-1.923, 2.72, 0.0], [-1.923, 6.8, 1.923], [-5.77, 6.8, 1.923], [-1.923, 1.36, 1.923], [-3.846, 5.44, 1.923], [0.0, 0.0, 1.923], [0.0, 5.44, 1.923], [-3.846, 4.08, 3.846], [-3.846, 9.519, 3.846], [0.0, 4.08, 3.846], [-1.923, 8.159, 3.846], [1.923, 2.72, 3.846], [-1.923, 2.72, 3.846], [-1.938, 6.795, 5.776], [-5.787, 6.813, 5.783], [-1.92, 1.372, 5.755], [-3.874, 5.452, 5.749], [-0.009, -0.004, 5.779], [0.004, 5.455, 5.766], [-1.922, 2.807, 7.61], [-3.892, 4.075, 7.64], [0.023, 4.111, 7.693], [-3.87, 9.509, 7.707], [-1.958, 8.152, 7.703], [-5.786, 8.143, 7.736], [-1.915, 1.471, 9.49], [-3.884, 5.383, 9.564], [0.037, 5.52, 9.578], [-1.98, 6.751, 9.602], [3.794, 5.473, 9.595], [-5.791, 6.794, 9.692], [-3.626, 4.189, 11.58], [-2.137, 2.374, 11.643], [-5.84, 8.117, 11.685], [0.572, 4.738, 11.734], [-2.174, 7.685, 11.758], [-4.024, 10.118, 11.811], [-5.663, 4.327, 12.724], [-1.459, 4.415, 12.851], [-0.248, 7.314, 12.981], [2.231, 6.005, 13.115], [-0.196, 2.465, 13.118], [-4.025, 8.166, 13.203], [-3.647, 5.797, 13.352], [-3.543, 10.53, 14.318], [0.164, 5.302, 14.361], [1.701, 2.132, 14.441], [-1.358, 8.565, 14.659], [-2.002, 6.343, 15.027], [-5.207, 5.497, 15.221], [2.14, 4.255, 15.311], [-3.886, 7.861, 16.694], [-2.62, 4.136, 16.667], [-1.377, 1.152, 16.845], [0.821, 3.604, 17.723], [-0.771, 7.012, 17.699], [-5.887, 5.306, 17.839], [-5.114, 7.507, 19.253], [1.209, 5.881, 19.221], [-3.91, 3.927, 19.136], [-2.633, 8.441, 19.134], [-0.035, 1.345, 19.198], [-1.262, 4.706, 19.099], [-3.146, 6.131, 20.537], [-4.56, 9.898, 20.531], [-1.948, 2.627, 20.646], [-1.426, 8.97, 21.52], [-6.302, 7.104, 21.637], [-0.002, 5.344, 21.656], [1.885, 3.939, 23.009], [0.568, 7.866, 23.0], [-4.41, 5.583, 23.035], [-3.314, 10.376, 22.957], [-0.593, 2.91, 23.056], [-1.929, 6.727, 22.938]]}}], "notes_on_the_results": {"notes": ["in all of its cells the two crystals have mixed, so the interface isn't abrupt: the barrier there is that of the mixed layer found, and not of the contact's own crystal and face, and the interface energy includes the heat of that reaction, as far as this thin cell and short search let it go", "the search could add or remove atoms at the chemical potentials given, as if from a reservoir, and the interface energy includes what that gained; had the two crystals been their only source, with pure elements left over, the same cells would give −0.77 J/m², or less if those elements reacted in turn"]}, "run_times": ["structure search with the learned potential PET-MAD, 3 runs (85 to 201 atoms): 393 to 1,024 s each on 16 vCPUs (AMD EPYC).", "r²SCAN relaxation in our DFT code, 2 runs (85 to 135 atoms): 57 to 200 s each on 16 vCPUs (AMD EPYC).", "r²SCAN single point in our DFT code (85 atoms): 152 s on 16 vCPUs (AMD EPYC).", "r²SCAN single point in our DFT code (135 atoms): 139 s on 16 vCPUs (AMD EPYC)."]}